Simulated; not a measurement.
{"material": "amorphous Co₇₈Fe₁₁Zr₁₁", "nominal_atomic_percent": {"Co": 78.0, "Fe": 11.0, "Zr": 11.0}, "how_its_cells_were_made": "The learned potential PET-OMat-S 1.0 cooled 4 melts of about 100 atoms (starting temperature 1700 to 1900 K) at 14 to 42 K/ps, with its pressure corrected to DFT's, to 45% of their starting temperature, and then to 300 K in a few ps. VASP, in r²SCAN at one k-point, with collinear spin from a ferromagnetic start, then relaxed each glass's atoms and volume at 0 K. So fast a quench leaves more disorder than a real glass has, and the composition may really crystallise or unmix.", "cell": "Number 1 of 4. One cell's values scatter about the glass's.", "atoms_in_the_cell": {"Co": 78, "Fe": 11, "Zr": 11}, "structure": {"method": "A learned potential's quench, relaxed in r²SCAN by VASP.", "cubic_cell_side_angstrom": 10.702, "positions_angstrom": {"Co": [[6.62, 6.26, 7.0], [0.08, 3.99, 2.28], [1.24, 4.28, 4.32], [4.61, 6.27, 8.78], [7.47, 5.08, 4.79], [2.37, 5.7, 8.74], [1.1, 2.77, 6.11], [0.7, 7.98, 9.46], [1.81, 0.5, 5.9], [3.61, 5.16, 3.78], [9.04, 5.49, 6.58], [2.78, 10.7, 0.5], [5.71, 7.35, 1.89], [1.4, 7.35, 7.35], [8.35, 5.17, 8.85], [3.08, 7.71, 9.74], [2.88, 1.23, 2.4], [0.03, 5.21, 8.89], [7.8, 6.59, 3.04], [8.1, 2.8, 9.06], [1.12, 6.24, 0.18], [1.07, 8.17, 3.36], [5.75, 6.83, 4.32], [4.7, 4.25, 7.32], [3.55, 2.63, 0.66], [7.47, 9.66, 7.76], [6.57, 9.49, 1.0], [6.27, 8.56, 6.14], [7.22, 3.87, 6.93], [9.42, 4.2, 0.23], [2.81, 4.54, 6.12], [5.83, 2.46, 8.43], [7.44, 5.66, 0.79], [7.92, 1.59, 6.72], [4.4, 1.12, 9.68], [0.8, 1.74, 3.74], [4.87, 2.99, 2.62], [5.55, 2.18, 6.12], [10.14, 1.06, 6.08], [4.55, 9.33, 10.48], [1.75, 6.47, 4.88], [8.82, 9.17, 10.07], [9.46, 6.7, 10.32], [0.54, 10.43, 2.31], [6.2, 4.73, 9.2], [9.82, 6.09, 1.82], [2.28, 8.37, 1.2], [10.56, 7.78, 5.52], [2.19, 1.76, 9.7], [4.04, 10.66, 5.86], [8.79, 0.62, 4.12], [4.31, 9.36, 2.16], [10.62, 8.27, 1.13], [9.0, 1.52, 0.15], [2.39, 3.61, 2.37], [1.61, 3.98, 0.02], [3.39, 7.45, 3.3], [9.27, 0.47, 8.29], [8.24, 7.96, 1.31], [0.35, 9.69, 7.15], [6.01, 5.03, 2.76], [0.88, 1.25, 7.93], [5.35, 4.42, 5.12], [4.6, 8.96, 4.55], [3.91, 3.74, 9.43], [3.44, 1.97, 7.5], [5.43, 0.19, 7.65], [7.16, 1.17, 2.13], [2.16, 8.78, 5.6], [0.89, 1.9, 1.15], [8.33, 4.25, 2.59], [0.57, 5.24, 6.53], [10.6, 2.62, 9.65], [5.03, 0.66, 3.71], [5.09, 8.55, 8.2], [0.23, 10.06, 4.64], [8.99, 10.29, 1.6], [10.0, 5.94, 4.15]], "Fe": [[1.54, 5.98, 2.45], [9.83, 3.25, 7.54], [1.72, 3.57, 8.19], [8.83, 9.7, 5.83], [9.49, 8.52, 3.36], [6.82, 2.62, 4.02], [2.6, 10.12, 3.72], [5.04, 0.73, 1.28], [6.55, 0.19, 5.49], [9.39, 2.05, 2.33], [8.11, 7.33, 5.27]], "Zr": [[3.35, 2.42, 4.73], [6.51, 3.18, 0.56], [6.74, 7.49, 9.79], [9.33, 7.75, 7.87], [2.8, 9.92, 8.23], [0.34, 10.45, 10.22], [9.44, 3.34, 4.83], [3.99, 5.6, 0.79], [6.96, 9.37, 3.42], [3.96, 6.87, 6.3], [6.95, 0.37, 9.86]]}}, "density": {"method": "The volume that VASP's r²SCAN gave after the learned potential's quench.", "known_error": "Against 31 measured amorphous metals it was 3% high on average, and its root-mean-square error in a change was 9%.", "g_per_cm3": 8.42}}